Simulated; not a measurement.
{"formula": "KBS4O12Cl4", "space_group": "Cc", "property": "effective masses", "method": {"name": "r²SCAN without spin–orbit coupling or phonons, as the bare bands' conductivity masses, averaged over each edge's carriers at 300 K", "program": "The DFT code and BoltzTraP2 26.3.1", "known_error": "We have no test on bands as narrow as its holes', whose masses depend strongly on the functional, and whose real carriers often hop as small polarons, while in our tests the electrons' masses of 12 semiconductors were 8% off HSE06's."}, "notes": ["A carrier's mass is the harmonic mean over directions.", "The distance to the next band is the least at one k-point, among the states within 0.1 eV of the edge.", "A density-of-states mass gives the effective density of states at 300 K, and can lie under the conductivity mass where a band isn't parabolic.", "Values are capped at 50 mₑ. A heavier mass is only rough, and the interpolation's noise can make it far too light.", "Coordinates of k are in the reciprocal axes of the conventional cell.", "The remaining notes are on the crystal's structure and ground state.", "The gap in r²SCAN is typically 20 to 30% too narrow, by our tests."], "caution": "Some of these results are doubtful; see the notes after them.", "values": {"electron_mass_mₑ": 2.8, "electron_masses_by_direction_mₑ": {"at 18° from the normal to the bc plane": 1.1, "at 18° from c": 11, "along b": 13}, "electron_density_of_states_mass_mₑ": 3.2, "effective_density_of_conduction_states_at_300_K_per_cm3": 1.5e+20, "conduction_bottom_at": "Γ", "distance_to_the_next_conduction_band_eV": 0.07, "hole_mass_mₑ": 19, "hole_masses_by_direction_mₑ": {"at 7° from [101]": 7.2, "at 8° from [10−1]": "over 50", "along b": "over 50"}, "hole_density_of_states_mass_mₑ": 14, "effective_density_of_valence_states_at_300_K_per_cm3": 1.2e+21, "valence_top_at": "zone-boundary point k = (0.5, 0.5, −0.5)", "distance_to_the_next_valence_band_eV": 0.0}, "structure": {"cell": {"a": 8.198, "b": 20.375, "c": 10.547, "beta": 108.9}, "sites": [["K", "4a", 0.0039, 0.0834, 0.0042], ["B", "4a", 0.0678, 0.3792, 0.9044], ["S", "4a", 0.1638, 0.3514, 0.6902], ["S", "4a", 0.3415, 0.0204, 0.3581], ["S", "4a", 0.3576, 0.4082, 0.1045], ["S", "4a", 0.4071, 0.2242, 0.4675], ["Cl", "4a", 0.0695, 0.1461, 0.6269], ["Cl", "4a", 0.1645, 0.246, 0.3521], ["Cl", "4a", 0.4298, 0.1751, 0.0608], ["Cl", "4a", 0.4723, 0.0465, 0.7881], ["O", "4a", 0.1126, 0.3986, 0.7859], ["O", "4a", 0.2183, 0.3608, 0.0199], ["O", "4a", 0.235, 0.0565, 0.2457], ["O", "4a", 0.2439, 0.2936, 0.7576], ["O", "4a", 0.2652, 0.0136, 0.9428], ["O", "4a", 0.2453, 0.39, 0.6153], ["O", "4a", 0.3407, 0.4155, 0.2343], ["O", "4a", 0.3687, 0.4652, 0.029], ["O", "4a", 0.4004, 0.1895, 0.5829], ["O", "4a", 0.4555, 0.1782, 0.3689], ["O", "4a", 0.4866, 0.064, 0.4475], ["O", "4a", 0.5045, 0.2835, 0.4829]], "relaxed_in": "r²SCAN", "starting_structure": "a calculated one from the Materials Project"}, "ground_state": {"method": "r²SCAN", "program": "dft", "energy_above_hull_meV_per_atom": 5, "magnetic_order": "none"}, "notes_on_the_results": {"notes": ["Holes, whose edge lies at the zone-boundary point k = (0.5, 0.5, −0.5): 7.23 mₑ at 7° from [101], 65 at 8° from [10−1] and 850 along b, with a harmonic mean of 19.4. Their density-of-states mass, with all bands and valleys, is 13.5 mₑ. At the edge's own wavevector, the next band lies 0.09 eV lower. Among the states within 0.1 eV of the edge, that vertical distance falls to zero.", "A check of the slopes at some points suggests that the interpolation makes the holes about 10% too heavy."]}, "run_times": {"this_property": ["r²SCAN single point with band energies, 7 runs (44 atoms, 12 k-points): from 12 s (bands at 1 k-point) to 4.3 min (bands at 320 k-points) on 16 vCPUs (AMD EPYC), summing to 16 min.", "BoltzTraP2, band interpolation and Boltzmann transport (44 atoms, 23 bands, 432 irreducible k-points): 16 s on 4 vCPUs (AMD EPYC).", "Together these used 4.4 vCPU-hours."]}}